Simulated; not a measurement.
{"formula": "MnPSe3", "space_group": "R-3", "property": "relaxed structure and ground state", "method": {"name": "HSEsol", "program": "dft", "in_general": "The crystal is relaxed with density functional theory in a plane-wave PAW code, using HSEsol, a hybrid of PBEsol with a quarter of exact exchange at short range, with spin. DFT starts from a learned potential's guess (PET-MAD or PET-OMat) where that lies near the starting structure, and from the starting structure too where the guess goes far. A few collinear magnetic orders are tried wherever a moment survives, and the relaxation keeps the starting symmetry unless such an order lowers it. All this is at 0 K, for perfectly ordered crystals, without zero-point energy, spin–orbit coupling, a Hubbard U or long-range dispersion forces. Here r²SCAN relaxes each crystal first and searches its magnetic orders. HSEsol then relaxes it again on a coarser k-mesh, and its energy is corrected to the usual mesh by the change that r²SCAN shows between the two. In HSE06, where we tested it, that leaves an error of about 2 meV per atom in an insulator, and up to 20 in a metal. Where both functionals give a crystal no moments and a gap of over 0.15 eV, and r²SCAN shows that the coarser mesh displaces its structure, that is corrected in the same way.", "caveats": ["HSEsol keeps HSE06's screening length, which HSE06's authors chose partly by its agreement with 13 solids' measured band gaps, and this crystal may have been among them."]}, "structure": {"cell": {"a": 6.328, "c": 20.696}, "sites": [["Mn", "6c", 0, 0, 0.1672], ["P", "6c", 0, 0, 0.4468], ["Se", "18f", 0.0012, 0.3362, 0.2487]], "relaxed_in": "HSEsol", "starting_structure": "a calculated one from the Materials Project", "before_relaxation": {"space_group": "R-3", "cell": {"a": 6.4, "c": 20.716}, "sites": [["Mn", "6c", 0, 0, 0.1676], ["P", "6c", 0, 0, 0.4464], ["Se", "18f", 0.0017, 0.3378, 0.2488]]}}, "values": {"volume_Å3_per_atom": 23.93, "density_g_per_cm3": 4.48, "formation_energy_eV_per_atom": -0.572, "band_gap_eV": 2.45, "least_direct_gap_eV": 2.45, "magnetic_order": "antiferromagnetic", "net_spin_moment_μB_per_formula_unit": 0.0, "largest_atomic_spin_moment_μB": 4.47}, "notes_on_the_results": {"notes": ["Relaxed MnPSe₃: space group R-3, 10 atoms in the primitive cell, 23.93 Å³ per atom, 4.48 g/cm³", "Neighbours: Mn has 6 Se at 2.71 Å [MnSe₆ octahedron, angles 85 to 95°]. P has 3 Se at 2.18 Å and 1 P at 2.20 Å. Se has 1 P at 2.18 Å and 2 Mn at 2.71 Å. The shortest Mn–Mn distance is 3.65 Å.", "The strongest bonds, judged by their lengths, form layers, and the shortest contact between those is Se–Se at 4.09 Å.", "Formation energy: −0.572 eV per atom, from antiferromagnetic δ-Mn (space group Im-3m, not its usual form), black P (space group Cmce; measured enthalpies usually start from red P or else from white P, which lies higher) and trigonal Se (space group P3_121).", "Magnetism: antiferromagnetic, with no net moment. Spins are opposed in all of the Mn–Mn pairs at 3.65 Å. The spins form alternating (101) layers, 1.8 to 3.5 Å apart. The moments within atomic spheres, whose radii are about 0.4 of each atom's shortest bond and so grow with it, are Mn ±4.47 μB. r²SCAN searched the magnetic orders from eight collinear starts, and its best with opposed spins was then relaxed in HSEsol, as were parallel spins. In HSEsol it lies 33 meV per Mn below them. In r²SCAN itself, the best order with opposed spins lies 42 meV per Mn below parallel spins.", "r²SCAN had relaxed the crystal to 24.70 Å³ per atom.", "Band gap (HSEsol): 2.45 eV, direct, at a point near k = (0.34, 0.32, 0.4). On this structure r²SCAN's gap is 1.67 eV, from a point near k = (0.31, −0.16, 0.38) to a point near k = (0.33, 0.33, 0.13), and its least direct gap is 1.72 eV. Here k is in the reciprocal axes of the conventional cell."]}, "run_times": {"this_calculation": ["r²SCAN single point, 7 runs (spin-polarised): from 4 s (10 atoms, 25 k-points) to 11 s (20 atoms, 32 k-points, light settings) on 4 vCPUs (AMD EPYC), summing to 56 s.", "r²SCAN single point, 7 runs (spin-polarised): from 7 s to 13 s (both of those: 20 atoms, 32 k-points, light settings) on 16 vCPUs, summing to 63 s.", "r²SCAN relaxation, 4 runs (10 atoms, spin-polarised): from 10 s (50 k-points, 6 steps) to 19 s (81 k-points, 8 steps) on 16 vCPUs, summing to 55 s.", "HSEsol single point, 4 runs (10 atoms, 25 k-points, spin-polarised): 66 s to 2.0 min each on 16 vCPUs (AMD EPYC), summing to 5.7 min.", "PBEsol+U single point, 2 runs (10 atoms, 16 k-points, spin-polarised): 5 to 6 s each on 4 vCPUs (AMD EPYC).", "HSEsol relaxation, 2 runs (10 atoms, 25 k-points, spin-polarised, 7 steps): 7.4 to 8.9 min each on 16 vCPUs (AMD EPYC).", "r²SCAN single point with band energies, 3 runs (10 atoms, 196 k-points, spin-polarised): from 13 s (bands at 48 k-points) to 23 s (bands at 65 k-points) on 16 vCPUs (AMD EPYC), summing to 51 s.", "HSEsol single point with band energies (10 atoms, 32 k-points, bands at 3 k-points, spin-polarised): 1.9 min on 16 vCPUs (AMD EPYC).", "Together these used 7.2 vCPU-hours."]}}